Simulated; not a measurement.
{"formula": "Ti3Te3S", "space_group": "P2_1/m", "property": "plasma frequency and Fermi velocity", "method": {"name": "r²SCAN", "program": "The DFT code and BoltzTraP2 26.3.1", "known_error": "In our tests on 28 metals, its plasma frequencies missed the measured ones by 13% in the median and were mostly too high, most of all in the magnets Fe and FeSn, at 1.7 and 2.6 times the measured."}, "notes": ["BoltzTraP2 interpolated the bands from 1320 irreducible k-points. The sums over the Fermi surface are at 300 K, without spin–orbit coupling. The plasma frequency is Drude's, unscreened. All electrons are taken to have one mean free path λ, which isn't calculated. Correlations that make electrons heavier are left out.", "These are the figures of the magnetic order that is given, and can change much with that order.", "The remaining notes are on the crystal's structure and ground state.", "Without a U, r²SCAN can turn an insulating sulfide or selenide with moments into a metal, as r²SCAN did GaV₄S₈ in our tests, though most such metals had no gap in HSE06 either.", "r²SCAN can give a metal moments that are too large, or that the real one lacks, and can choose the wrong order."], "caution": "The crystal's structure or ground state is in some doubt; see the notes after the results.", "values": {"plasma_frequency_eV": 1.92, "rms_fermi_velocity_1e5_m_per_s": 2.63, "resistivity_times_mean_free_path_1e-16_ohm_m2": 39.0, "lowest_plasma_frequency_eV": 0.75, "highest_plasma_frequency_eV": 3.05, "resistivity_times_mean_free_path_along_best_axis_1e-16_ohm_m2": 16.3, "resistivity_times_mean_free_path_along_worst_axis_1e-16_ohm_m2": 176, "spin_polarisation_of_current_percent": -13}, "structure": {"cell": {"a": 7.746, "b": 3.745, "c": 10.867, "beta": 90.38}, "sites": [["Ti", "2e", 0.0945, 0.25, 0.3884], ["Ti", "2e", 0.1284, 0.25, 0.8348], ["Ti", "2e", 0.6897, 0.25, 0.37], ["Te", "2e", 0.1287, 0.25, 0.1269], ["Te", "2e", 0.6196, 0.25, 0.1261], ["Te", "2e", 0.622, 0.25, 0.6207], ["S", "2e", 0.1124, 0.25, 0.6145]], "relaxed_in": "r²SCAN", "starting_structure": "a calculated one from the Alexandria database"}, "ground_state": {"method": "r²SCAN", "program": "dft", "energy_above_hull_meV_per_atom": 89, "magnetic_order": "ferrimagnetic", "kind_of_order_is_decided_in_this_method": false}, "notes_on_the_results": {"notes": ["The plasma frequency is 3.05 eV along b, 1.06 at 3° from c and 0.75 at 3° from the normal to the bc plane, with a root mean square of 1.92.", "The resistivity times λ is 16.3 × 10⁻¹⁶ Ω m² along b, 100 along c and 176 along a, with a harmonic mean of 39.0.", "The mean plasma frequency is 1.26 eV for the majority spin and 1.44 eV for the minority spin, which add in squares. In these sums the two spins have 0.29 and 0.16 states per eV and atom, with root-mean-square velocities of 2.17 and 3.30 × 10⁵ m/s. With one relaxation time, the current's spin polarisation is 13%, in favour of the minority spin.", "The remaining notes are on the crystal's structure and ground state.", "The magnetic order is undecided, since the lowest states are too close to rank with confidence."]}, "run_times": {"this_property": ["r²SCAN single point with band energies, 8 runs (14 atoms, 320 k-points, spin-polarised): from 65 s (bands at 190 k-points) to 2.9 min (bands at 660 k-points) on 16 vCPUs (Intel Xeon), summing to 15 min.", "BoltzTraP2, band interpolation and Boltzmann transport, 4 runs (14 atoms, 16 bands): from 4 s (78 irreducible k-points) to 9 s (1,320 irreducible k-points) on 4 vCPUs (AMD EPYC), summing to 21 s.", "Together these used 4.1 vCPU-hours."]}}